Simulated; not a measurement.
{"property": "XPS core-level shifts at a defect", "host": "wurtzite GaN", "formula": "GaN", "space_group": "P6_3mc", "defect": "F on a site of N next to O on a site of N", "symbol": "F_N–O_N(+1)", "charge": 1, "series": ["Core-level shifts of F in wurtzite GaN", "Core-level shifts of O in wurtzite GaN", "Core-level shifts of the host's atoms around a guest on a site of N next to O on a site of N in wurtzite GaN"], "method": "Every value is calculated by DFT, and not measured, in the plane-wave PAW program VASP 6.6.1. The cell has 156 sites, on a lattice from r²SCAN in our DFT code, with one mean-value k-point, a cutoff of 410 eV, a finer grid for the density than usual and the PAW files F, Ga_d_GW, N and O. The start is the lowest state of this charge in an earlier search of many sites, shapes and spins, in r²SCAN and HSE06. Its relaxation is in the meta-GGA r²SCAN, as a closed shell. That state's bonds, charges and core levels are used to choose at most three atoms, within 5.5 Å of the defect. On that structure, r²SCAN, the screened hybrid HSE06 and the GGA PBEsol give each one's binding energy as the difference of two total energies (ΔSCF), without and with a whole core hole. Its electron leaves the cell, the valence electrons relax, and the atoms and the other core electrons are held. The hole has no spin, and there is no spin–orbit coupling. Such an energy holds a constant of the PAW file, so only its shift is given, from a reference in the same supercell. Our own code aligns each cell with the perfect one by its far atoms' core levels, and takes out the potential of a charged defect's images, as Kumagai and Oba's point charges (Phys. Rev. B 89, 195205) in the crystal's calculated static permittivity. Bader charges are from critic2, with the smooth valence density summed in the whole density's basins, so they can differ from all-electron ones. The warm-ups start from neutral atoms' density, which in a charged cell draws a harmless warning from VASP's mixer (BRMIX).", "definitions": "A positive shift is to a higher binding energy. It's that between two peaks of one sample, with one Fermi level, in the limit of few defects. A defect that moves the Fermi level also moves all the peaks together, which isn't counted. A charged defect's own potential is counted, with no screening by free carriers or by a nearby defect of the other sign. The initial-state part is from the Kohn–Sham core level in the ground state, and the screening part is the rest, which is negative where the electrons screen the hole better than at the reference. The final state is the one that an SCF with a closed shell reached, and there are no satellites, widths or intensities. Few atoms lie beside a dilute defect, so a shift doesn't show that its peak could be seen. A small v is a vacancy.", "lab_check": "This method missed its lab check, whose mark was a mean miss of 25%. On 36 shifts of a host's atom with one or two known bonds changed, r²SCAN's mean miss was 0.63 eV, or 56% of the measured shifts' mean size (59% in HSE06 and 52% in PBEsol). Of the 34 that were measured at 0.3 eV or more, it gave 33 the right sign and 1 almost no shift, but it gave the smaller shift of Si–H in silicon the wrong sign. All are lines of O, C, Si, Ge or As, so no metal's line was checked, and none was measured at a lone defect in a bulk crystal. They are of the same bond at a surface, at an interface or in a film, where its strain, screening and charge differ. Our shift was too large in 13 of the 14 where our defect was charged (mostly O–H), and too small in 15 of the 22 where it was neutral. On 6 shifts between two forms of a guest, mostly in heavily doped or implanted samples, r²SCAN's mean miss was 2.55 eV (89%), with every sign right. Most of that miss is from two shifts in SiO₂ between forms of opposite charge, which it made about 2.5 times too large.", "known_error": "In our tests in r²SCAN, a cell about twice as large moved 35 shifts at 16 charged defects by a mean 0.02 eV (1.5% of their mean size) and at most 0.08, and 12 shifts at 6 neutral ones by a mean 0.04 eV (6%) and at most 0.15, at a deep defect in silicon. A cutoff of 600 eV with harder PAW files for the light elements moved 20 shifts by a mean 0.01 eV (0.7%). Like atoms' core levels in the perfect cells differ by up to 0.04 eV, and mostly by under 0.01, so a shift of under 0.1 eV means little. Searching 61 defects again, with three times the random moves, found a lower state at 7 of their 183 stable charges (4%).", "lines": [{"line": "F 1s", "atom": "F1", "which": "the defect's own F", "neighbours_in_r²SCAN": "3 Ga at 1.91 to 2.43 Å", "Bader_charge_in_r²SCAN_e": -0.84, "against": "the line of F_N(+2) in the same crystal", "shift_eV": {"r²SCAN": -1.28, "HSE06": -1.35, "PBEsol": -1.17}, "agreement_between_methods": "The three methods agree on the sign. They span 0.18 eV, or 14% of their mean size.", "parts_in_r²SCAN_eV": {"initial_state": -1.58, "screening": 0.3}, "alignment_and_images_included_in_r²SCAN_eV": -0.35, "reference_sites_in_r²SCAN": [{"neighbours": "4 Ga at 2.19 to 2.28 Å", "Bader_charge_e": -0.83}]}, {"line": "O 1s", "atom": "O2", "which": "the defect's own O", "neighbours_in_r²SCAN": "4 Ga at 1.95 to 2.11 Å", "Bader_charge_in_r²SCAN_e": -1.32, "against": "the line of O_N(+1) in the same crystal", "shift_eV": {"r²SCAN": -0.52, "HSE06": -0.54, "PBEsol": -0.47}, "agreement_between_methods": "The three methods agree on the sign. They span 0.07 eV, or 14% of their mean size.", "parts_in_r²SCAN_eV": {"initial_state": -0.49, "screening": -0.03}, "alignment_and_images_included_in_r²SCAN_eV": -0.02, "reference_sites_in_r²SCAN": [{"neighbours": "4 Ga at 2.03 to 2.04 Å", "Bader_charge_e": -1.32}]}, {"line": "Ga 2p", "atom": "Ga8", "which": "the Ga whose bonds the defect changes most, or one of several such, which is on or near a site of its own, 2.1 Å from the nearest part of the defect", "neighbours_in_r²SCAN": "2 N at 2.00 Å, 1 O at 2.11 Å, 1 F at 2.43 Å and 1 Ga at 2.70 Å", "Bader_charge_in_r²SCAN_e": 1.08, "against": "the line of Ga in the perfect crystal", "shift_eV": {"r²SCAN": 0.37, "HSE06": 0.39, "PBEsol": 0.36}, "agreement_between_methods": "The three methods agree on the sign. They span 0.03 eV, or 8% of their mean size.", "parts_in_r²SCAN_eV": {"initial_state": 0.64, "screening": -0.27}, "alignment_and_images_included_in_r²SCAN_eV": 0.31, "reference_sites_in_r²SCAN": [{"neighbours": "4 N at 1.95 Å", "Bader_charge_e": 1.61}]}], "structure_in_r²SCAN": {"shape": "One F lies 0.91 Å from a 4-fold site of N, with 3 Ga at 1.91 to 2.43 Å. One O lies on a 4-fold site of N, with 4 Ga at 1.95 to 2.11 Å. Those two atoms are 4.26 Å apart.", "largest_force_eV_per_Å": 0.02, "triplet_above_the_closed_shell_at_this_structure_and_k_point_eV": 2.48, "nearest_and_most_shifted_atoms": {"columns": "atom, x, y and z (Å from the defect's middle), Bader charge (e), and initial-state shift (eV; F 1s, Ga 2p, N 1s and O 1s) from its own site in the perfect crystal, or for one of the defect's own atoms from its reference", "rows": ["F1 -0.002 1.396 1.612 -0.84 -1.58", "O2 0.002 -1.396 -1.612 -1.32 -0.49", "Ga3 -1.860 1.747 1.897 +1.66 +0.87", "Ga4 1.860 1.743 1.897 +1.66 +0.86", "Ga5 0.003 -1.244 -3.554 +1.66 +0.54", "Ga6 -1.661 -2.197 -0.841 +1.65 +0.68", "Ga7 1.664 -2.204 -0.837 +1.65 +0.68", "Ga8 0.002 0.474 -0.640 +1.08 +0.64", "Ga9 0.000 -1.162 1.511 +1.23 +0.47", "N10 -1.636 3.469 1.127 -1.60 +0.33", "N11 1.640 3.465 1.124 -1.60 +0.33", "N12 1.641 1.577 3.779 -1.61 +0.34", "N13 -1.644 1.582 3.779 -1.61 +0.34", "Ga14 -0.003 0.646 4.307 +1.63 +0.37", "Ga15 0.003 4.319 1.775 +1.63 +0.33", "N16 1.612 -2.148 -4.070 -1.61 +0.36", "N17 -3.196 0.635 1.131 -1.60 +0.58", "N18 3.197 0.634 1.135 -1.60 +0.58"]}, "references": {"F_N(+2)": "One F lies on a 4-fold site of N, with 4 Ga at 2.19 to 2.28 Å.", "O_N(+1)": "One O lies on a 4-fold site of N, with 4 Ga at 2.03 to 2.04 Å."}, "primitive_cell_Å": ["3.1839 0.0000 0.0000", "-1.5920 2.7574 0.0000", "0.0000 0.0000 5.1846"], "supercell_matrix": [[3, -1, 1], [-2, -3, 2], [1, -2, -2]], "nearest_image_Å": 12.6}, "run_times": ["r²SCAN relaxation in VASP, with core levels and a triplet's single point, 3 runs (156 atoms): 1,129 to 1,274 s each on 16 vCPUs (AMD EPYC, Intel Xeon).", "r²SCAN relaxation of the perfect cell in VASP, with core levels (156 atoms): 701 s on 16 vCPUs (AMD EPYC).", "r²SCAN single point in VASP, and its Bader charges in critic2, 4 runs (156 atoms): 519 to 937 s each on 16 vCPUs (AMD EPYC).", "r²SCAN single points without a core hole and with each, in VASP, from a semilocal warm-up, 5 runs (156 atoms): 970 to 2,037 s each on 16 vCPUs (AMD EPYC).", "HSE06 single point without a core hole, in VASP, from a semilocal warm-up, 4 runs (156 atoms): 2,052 to 3,532 s each on 16 vCPUs (AMD EPYC).", "HSE06 single point with a core hole, in VASP, from a semilocal warm-up, 7 runs (156 atoms): 1,682 to 3,754 s each on 16 vCPUs (AMD EPYC, Intel Xeon).", "PBEsol single points without a core hole and with each, in VASP, from a semilocal warm-up, 5 runs (156 atoms): 486 to 1,205 s each on 16 vCPUs (AMD EPYC).", "PBEsol single point without a core hole, in VASP, from a semilocal warm-up (156 atoms): 181 s on 16 vCPUs (Intel Xeon)."]}